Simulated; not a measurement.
{"formula": "La2Pt3CuSb4", "space_group": "P-4m2", "property": "plasma frequency and Fermi velocity", "method": {"name": "r²SCAN", "program": "The DFT code and BoltzTraP2 26.3.1", "known_error": "In our tests on 28 metals, its plasma frequencies missed the measured ones by 13% in the median and were mostly too high, most of all in the magnets Fe and FeSn, at 1.7 and 2.6 times the measured."}, "notes": ["BoltzTraP2 interpolated the bands from 1470 irreducible k-points. The sums over the Fermi surface are at 300 K, without spin–orbit coupling. The plasma frequency is Drude's, unscreened. All electrons are taken to have one mean free path λ, which isn't calculated. Correlations that make electrons heavier are left out."], "structure": {"cell": {"a": 4.673, "c": 10.437}, "sites": [["La", "2g", 0, 0.5, 0.2377], ["Pt", "1a", 0, 0, 0], ["Pt", "2g", 0, 0.5, 0.6242], ["Cu", "1b", 0.5, 0.5, 0], ["Sb", "1c", 0.5, 0.5, 0.5], ["Sb", "1d", 0, 0, 0.5], ["Sb", "2g", 0, 0.5, 0.8752]], "relaxed_in": "r²SCAN", "starting_structure": "a calculated one from the Alexandria database"}, "values": {"plasma_frequency_eV": 3.43, "rms_fermi_velocity_1e5_m_per_s": 5.91, "resistivity_times_mean_free_path_1e-16_ohm_m2": 26.2, "lowest_plasma_frequency_eV": 2.56, "highest_plasma_frequency_eV": 3.79, "resistivity_times_mean_free_path_along_best_axis_1e-16_ohm_m2": 21.8, "resistivity_times_mean_free_path_along_worst_axis_1e-16_ohm_m2": 44.5}, "ground_state": {"method": "r²SCAN", "program": "dft", "energy_above_hull_meV_per_atom": 66, "magnetic_order": "none"}, "notes_on_the_results": {"notes": ["The plasma frequency is 3.79 eV in the ab plane and 2.56 along c, with a root mean square of 3.43. On their own k-mesh, these sums have 0.29 states per eV and atom at the Fermi level.", "The resistivity times λ is 21.8 × 10⁻¹⁶ Ω m² in the ab plane and 44.5 along c, with a harmonic mean of 26.2."]}, "run_times": {"this_property": ["r²SCAN single point with band energies (10 atoms, 196 k-points, bands at 40 k-points): 27 s on 4 vCPUs (AMD EPYC).", "r²SCAN single point with band energies, 9 runs (10 atoms, 196 k-points): from 13 s (bands at 105 k-points) to 54 s (bands at 735 k-points) on 16 vCPUs (AMD EPYC), summing to 5.0 min.", "BoltzTraP2, band interpolation and Boltzmann transport, 5 runs (10 atoms): from 4 s (5 bands, 40 irreducible k-points) to 16 s (6 bands, 1,470 irreducible k-points) on 4 vCPUs (Intel Xeon), summing to 35 s.", "Together these used 85 vCPU-minutes."]}}